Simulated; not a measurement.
{"formula": "ZnSn2O5", "space_group": "Cmcm", "property": "point defect", "of": {"defect": "interstitial H"}, "method": {"name": "r²SCAN supercell at one k-point, searched from several starting structures in PBEsol, corrected for its size, and set against HSE06's band edges", "program": "VASP 6.6.1, with our DFT code for the band edges and the permittivity, and pydefect 0.10.1 for the correction", "known_error": "Hydrogen's levels were 0.07 eV from measured ones on average in eight semiconductors; formation energies were 0.5 eV off for Schottky and Frenkel pairs, nearly all in halides, and a like calculation of neutral oxygen vacancies was 0.8 eV off."}, "notes": ["Charges from +1 to −1 were calculated, in a supercell of 80 atoms whose images lie 10.3 Å apart. There, at one mean-value k-point, away from Γ, VASP relaxed eleven defect structures with PBEsol, and then, with r²SCAN, the best at each charge that the defect held. A relaxation stops, often at its first step in the second functional, once it is predicted to gain under 4 meV more in the first or 8 meV in the second, and that gain is counted. One that runs out of steps may have up to 50 meV left. The size correction (after Kumagai and Oba) uses a static permittivity of 9.2 to 15.7 by axis.", "Only its likeliest places were calculated, so a lower one may have been missed. Only the nearest neighbours are listed, so longer bonds may be left out. HSE06 often makes so wide a gap too narrow, by a few tenths of an eV or, in the widest, by over 2 eV, so levels may lie further from one edge or both than is given, and one just inside the true gap may be missed. The edges' error also passes into the formation energies of charged states, and of those with a shallow or localised carrier.", "The remaining notes are on the crystal's structure and ground state.", "The gap of an oxide of Zn, Cd, In or tetravalent Sn in r²SCAN is often half the real one."], "caution": "Some of these results are doubtful; see the notes after them.", "structure": {"cell": {"a": 3.937, "b": 10.326, "c": 10.28}, "sites": [["Zn", "4c", 0, 0.1823, 0.25], ["Sn", "8f", 0, 0.1368, 0.567], ["O", "4c", 0, 0.7752, 0.25], ["O", "8f", 0, 0.0513, 0.1135], ["O", "8f", 0, 0.3076, 0.06]], "relaxed_in": "r²SCAN", "starting_structure": "a calculated one from the Alexandria database"}, "values": {"host_band_gap_eV": 2.74, "stable_charges": [1, 0], "transition_levels": [{"charges": "+1/0", "above_valence_band_eV": 2.72, "below_conduction_band_eV": 0.02, "kind": "shallow donor"}], "formation_energy_with_fermi_level_at_valence_band_top_eV": {"+1": -2.02, "0": 0.69}, "formation_energy_with_fermi_level_in_mid_gap_eV": -0.65, "growth_for_these_energies": {"favours_the_defect": "most", "chemical_potentials_from_elements_at_0_K_eV": {"H": -0.71}, "in_equilibrium_with": ["H₂ gas at 1000 K and 1 bar"]}}, "ground_state": {"method": "r²SCAN", "program": "our DFT code", "energy_above_hull_meV_per_atom": 85, "magnetic_order": "none"}, "notes_on_the_results": {"notes": ["Aligned by the mean electrostatic potential, HSE06's valence-band top lies 0.87 eV below r²SCAN's, and its conduction-band bottom 0.25 eV above r²SCAN's, whose gap is 1.62 eV with the supercell's settings. These values leave out spin–orbit coupling, which hardly changes the ground state's gap. Unless it is said below, a deep level stays put while those edges move, so its depth changes by that edge's shift.", "The level (+1/0) is shallow: no deeper state of its electron was found by a search that began in PBEsol, and a hydrogen-like model with a calculated band mass of 0.25 free-electron masses binds it by roughly 0.022 eV.", "At a charge of +1, it has 1 O at 1.01 Å.", "With the Fermi level at the valence-band top, the formation energy is 5.04 eV at a charge of −1. By these runs that charge is never stable, and in a larger cell the defect may not keep it.", "H₂ is taken as no richer than at 1000 K and 1 bar, and all else is at 0 K. Steam and hydrogen's other gaseous compounds are counted only as solids at 0 K, so in a crystal that hydrogen reduces easily the true formation energy is higher. With the Fermi level less than 2.02 eV above the valence-band top its energy is below zero, so it would form until it had pushed the Fermi level back."]}, "run_times": {"this_property": ["Our DFT code, r²SCAN single point (16 atoms, 48 k-points): 11 s on 4 vCPUs (Intel Xeon Platinum 8259CL).", "Our DFT code, HSE06 single point with band energies (16 atoms, 81 k-points, bands at 3 k-points): 83 s on 16 vCPUs (Intel Xeon).", "Our DFT code, r²SCAN single point with band energies (16 atoms, 96 k-points, bands at 4 k-points): 12 s on 4 vCPUs (Intel Xeon 6975P-C).", "Our DFT code, r²SCAN DFPT Γ-point phonons, permittivity and Born charges with their ground state (16 atoms, 80 k-points, further k-points of its own for the field's response): 6.0 min on 4 vCPUs (Intel Xeon Platinum 8488C).", "pydefect, finite-size charge corrections, 14 runs: 3 to 4 s each on 4 vCPUs (AMD EPYC), summing to 44 s.", "Its runs, timed or not, include those on the perfect crystal, and any on an element, but not those behind its hull of competing phases."]}}